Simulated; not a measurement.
{"material": "amorphous SiO₂/largely crystalline HfO₂ with an oxide layer of Al, at 3.6×10¹⁴ cations/cm²", "family": "thinner and thicker dipole layers between amorphous silica and largely crystalline hafnia", "design": {"dopant": "Al", "codopant": null, "share": 50, "cations": 4}, "added_cations_1e14_per_cm2": {"Al": 3.63}, "method": "Learned potentials made this structure. NEP89 quenched the two films, and PET-MAD relaxed them, and then, with every mass set to 25 u, melted the middle of the stack at 5000 K, held it at 3200 K for 4.5 ps, cooled it to 1400 K in 9 ps and then to 100 K, and relaxed it. r²SCAN at 500 eV (PAW, Γ point, dipole correction) then relaxed it for up to 12 steps, towards 0.12 eV/Å. Atoms tagged 0 stayed where the potentials put them, and those tagged 2 moved as one body. The undoped stacks' and crystalline oxides' values were calculated beforehand in the DFT code, with the same PAW files. A threshold shift is the vacuum step of a blank, which is the same stack with a layer of HfO₂, less this stack's. The blank's layer has as many cations as this one. What HSE06 adds to the blank is taken from a blank with eight. No cell was tested for whether bonds still join the silica to the hafnia.", "check_against_measurements": "At this dose the method failed its check. With La, Al and Y, mean shifts from the blank were 0.165 V off, where predicting no shift gives 0.166, though the three came out in the measured order. From the stack with no layer, which wasn't the check's zero, they were 0.05 V off. The measured values were interpolated or scaled from other doses, and the other elements and quantities are unchecked at this one. Measured with Al alone, in other stacks: +40 mV for each 10¹⁴/cm² (Suarez-Segovia et al., IEEE Electron Device Letters), and +0.12 V for 0.56 nm of its oxide (Zheng et al., IEEE Transactions on Electron Devices, 2022).", "limits": "There is no silicon channel, gate metal or fixed charge, and the layer was put at the interface by hand. The potentials have no explicit long-range electrostatics. PET-MAD's energies favour large dipoles more than r²SCAN's do, so it probably exaggerates differences between layers. The slab's free faces can set its gap. The melt's height is fixed by an assumed volume for each oxide, which the added thickness mostly repeats.", "note": "This is one small glass. Its step scatters from glass to glass by 0.6 to 1.2 V, depending on the layer, so only the mean of many is a prediction. A state's shares are as the DFT code divides it among the atoms, and another division would give other shares.", "zero_of_the_shifts": "The blank only adds HfO₂ to HfO₂, which should shift nothing, yet its vacuum step lies 0.21 ± 0.05 V from that of the stack with no layer, for an unknown cause. So the zero of these shifts is unsure by about that much, and those from the blank were mostly more negative than the measured ones.", "threshold_shift_of_all_cells_V": {"mean": 0.254, "standard_error": 0.081, "cells": 128, "mean_from_the_stack_with_no_layer": 0.468}, "r2SCAN": {"vacuum_step_hafnia_less_silica_eV": -1.833, "slab_gap_eV": 4.199, "highest_filled_state_shares": {"O": 0.95, "Si": 0.02, "Hf": 0.03, "Al": 0.0}, "lowest_empty_state_shares": {"O": 0.39, "Si": 0.0, "Hf": 0.61, "Al": 0.0}, "threshold_shift_V": -0.036, "largest_force_left_eV_per_angstrom": 0.1, "dopants": {"Al": {"effective_coordination_number": 3.86, "oxygen_bond_angstrom": 1.76, "share_of_its_oxygens_on_Si": 0.58, "share_of_its_oxygens_on_Hf": 0.5}}, "Si_O_Si_bridges": 43, "oxygens_on_one_Si": 10, "O_O_bonds": 0}, "structure_from_the_learned_potentials": {"cell_angstrom": [10.5, 10.5, 27.0], "elements": "O O O O Si O O Si Si Si O O Si O O O O Si Si O O O O O Si Si O Si O O O O O Si Si Si O Si Si Si Si O O O O O O Si O O O O O O O O O O Si Si Si O O Si O O Si O O O Si O O O Hf O O Hf O O O Hf O O Hf O Hf Hf O O O O Hf Hf Hf O O O Hf Hf O O O O O O O Hf Hf Hf Hf O O Hf Hf O O O O Hf O O Hf Hf O Hf O Hf O O O Hf O O O O O O Hf O O O O O O O Al O Al O Al O Al O", "tags": "0100101111100111011011101001101010000000011100100110101000010000011011102121121212222122211211122112222222111111122211111211211212121212222212111111111111", "positions_angstrom": [[6.782, 2.084, 7.356], [9.606, 7.671, 12.485], [2.41, 1.189, 8.153], [6.141, 0.869, 5.116], [2.335, 5.226, 12.361], [6.708, 7.78, 6.384], [5.242, 8.471, 10.835], [10.221, 1.687, 11.224], [9.629, 6.525, 9.003], [6.41, 9.663, 10.847], [2.774, 3.686, 11.913], [4.824, 8.987, 5.237], [7.979, 6.825, 6.802], [5.009, 2.339, 12.261], [4.758, 6.237, 9.534], [0.723, 5.34, 11.941], [10.348, 5.186, 8.038], [2.284, 0.628, 9.655], [9.492, 8.606, 11.156], [9.706, 1.882, 7.758], [3.489, 1.212, 10.577], [10.444, 1.578, 12.987], [10.231, 7.763, 9.942], [5.014, 4.557, 7.553], [6.083, 1.346, 13.029], [10.426, 5.354, 6.422], [1.465, 5.712, 5.97], [9.732, 4.846, 11.495], [2.079, 9.529, 9.264], [2.702, 5.34, 8.248], [9.09, 5.566, 10.194], [10.083, 3.88, 5.866], [9.824, 3.259, 11.244], [9.359, 0.531, 8.593], [7.016, 2.098, 5.743], [4.957, 0.007, 5.844], [5.346, 5.989, 5.294], [6.513, 0.741, 8.213], [1.21, 9.049, 7.876], [5.143, 7.518, 5.904], [9.977, 2.309, 6.212], [7.922, 8.957, 10.776], [1.097, 1.402, 10.448], [2.47, 5.337, 13.972], [9.336, 6.486, 5.927], [7.905, 10.429, 8.231], [7.411, 2.262, 13.18], [2.366, 6.455, 7.121], [0.948, 1.643, 5.877], [6.363, 10.474, 12.226], [6.105, 0.395, 9.771], [7.331, 5.355, 6.992], [9.637, 6.933, 15.02], [8.602, 1.874, 5.403], [4.231, 3.616, 9.852], [1.222, 7.476, 7.666], [6.362, 3.542, 5.343], [3.753, 7.246, 6.767], [2.174, 0.802, 6.557], [4.741, 6.889, 11.021], [5.979, 4.816, 6.273], [10.334, 9.829, 8.152], [5.356, 10.391, 7.442], [4.13, 4.898, 8.869], [1.809, 9.721, 6.529], [3.243, 6.416, 11.63], [3.868, 2.703, 11.172], [3.577, 0.885, 5.736], [9.162, 1.025, 10.151], [5.819, 6.147, 11.92], [9.001, 7.978, 13.986], [8.545, 7.534, 8.122], [7.584, 5.315, 20.057], [9.593, 3.817, 17.624], [2.332, 6.434, 20.354], [2.351, 7.101, 18.266], [3.705, 9.233, 16.328], [9.334, 1.183, 20.355], [9.252, 6.536, 18.17], [7.582, 7.841, 19.865], [9.288, 3.762, 14.818], [4.082, 3.851, 21.454], [4.074, 2.594, 19.871], [5.832, 7.807, 21.817], [2.332, 1.186, 20.355], [10.366, 9.891, 11.68], [5.834, 6.433, 20.349], [4.081, 9.1, 21.452], [2.335, 5.0, 21.884], [0.84, 9.358, 16.706], [1.844, 10.342, 14.101], [0.579, 7.841, 19.868], [7.441, 8.063, 17.737], [2.318, 0.049, 15.964], [3.91, 2.611, 17.733], [5.835, 4.999, 21.878], [0.58, 2.592, 19.873], [5.664, 0.792, 14.482], [5.885, 0.275, 16.358], [5.833, 1.183, 20.354], [9.333, 2.556, 21.826], [2.33, 7.808, 21.823], [5.832, 10.247, 21.88], [2.333, 10.249, 21.882], [4.082, 0.068, 20.062], [7.582, 2.591, 19.87], [4.407, 4.02, 16.395], [9.152, 5.448, 16.355], [7.85, 2.623, 17.791], [0.71, 2.652, 17.604], [4.154, 7.869, 17.7], [2.292, 3.916, 17.843], [9.242, 9.02, 17.974], [0.582, 9.096, 21.453], [7.583, 9.096, 21.451], [9.333, 10.246, 21.882], [7.431, 7.727, 13.731], [0.749, 5.963, 16.588], [5.771, 6.585, 18.167], [9.276, 10.363, 16.494], [7.233, 4.255, 16.921], [7.583, 0.066, 20.064], [2.464, 5.076, 15.949], [5.825, 5.476, 16.173], [9.332, 7.804, 21.82], [0.472, 7.683, 17.742], [4.055, 6.526, 16.138], [7.584, 3.849, 21.45], [5.858, 1.69, 18.097], [9.332, 4.998, 21.88], [5.739, 9.228, 17.911], [0.583, 3.848, 21.457], [2.222, 1.293, 18.131], [5.831, 2.559, 21.822], [7.471, 6.685, 16.289], [0.583, 0.065, 20.062], [0.585, 5.313, 20.064], [2.331, 2.558, 21.827], [9.334, 6.432, 20.351], [4.074, 7.843, 19.868], [9.466, 1.296, 18.21], [4.082, 5.317, 20.063], [7.722, 1.341, 16.292], [1.378, 3.356, 15.553], [7.486, 9.407, 16.164], [8.472, 5.041, 12.584], [7.875, 3.777, 13.766], [6.655, 4.98, 14.328], [0.102, 2.587, 14.592], [3.956, 1.28, 16.294], [0.302, 10.3, 13.335], [9.55, 9.525, 14.401], [7.065, 6.192, 13.039], [0.174, 1.311, 15.867]]}, "structure_after_r2SCAN": {"cell_angstrom": [10.5, 10.5, 27.0], "elements": "O O O O Si O O Si Si Si O O Si O O O O Si Si O O O O O Si Si O Si O O O O O Si Si Si O Si Si Si Si O O O O O O Si O O O O O O O O O O Si Si Si O O Si O O Si O O O Si O O O Hf O O Hf O O O Hf O O Hf O Hf Hf O O O O Hf Hf Hf O O O Hf Hf O O O O O O O Hf Hf Hf Hf O O Hf Hf O O O O Hf O O Hf Hf O Hf O Hf O O O Hf O O O O O O Hf O O O O O O O Al O Al O Al O Al O", "tags": "0100101111100111011011101001101010000000011100100110101000010000011011102121121212222122211211122112222222111111122211111211211212121212222212111111111111", "positions_angstrom": [[6.782, 2.084, 7.356], [9.548, 7.497, 12.426], [2.41, 1.189, 8.153], [6.141, 0.869, 5.116], [2.28, 5.163, 12.263], [6.708, 7.78, 6.384], [5.202, 8.418, 10.8], [10.207, 1.676, 11.16], [9.602, 6.472, 8.964], [6.398, 9.569, 10.782], [2.747, 3.628, 11.842], [4.824, 8.987, 5.237], [7.979, 6.825, 6.802], [5.031, 2.292, 12.18], [4.748, 6.246, 9.488], [0.7, 5.321, 11.775], [10.348, 5.186, 8.038], [2.283, 0.594, 9.636], [9.455, 8.453, 11.095], [9.706, 1.882, 7.758], [3.482, 1.177, 10.554], [10.392, 1.425, 12.857], [10.256, 7.641, 9.913], [5.014, 4.557, 7.553], [6.075, 1.24, 12.904], [10.426, 5.354, 6.422], [1.465, 5.712, 5.97], [9.702, 4.824, 11.399], [2.093, 9.503, 9.251], [2.702, 5.34, 8.248], [8.988, 5.511, 10.122], [10.083, 3.88, 5.866], [9.823, 3.234, 11.203], [9.359, 0.531, 8.593], [7.016, 2.098, 5.743], [4.957, 0.007, 5.844], [5.346, 5.989, 5.294], [6.513, 0.741, 8.213], [1.21, 9.049, 7.876], [5.143, 7.518, 5.904], [9.977, 2.309, 6.212], [7.896, 8.831, 10.703], [1.074, 1.359, 10.4], [2.317, 5.208, 13.875], [9.336, 6.486, 5.927], [7.905, 10.429, 8.231], [7.458, 2.074, 12.977], [2.366, 6.455, 7.121], [0.948, 1.643, 5.877], [6.343, 10.329, 12.184], [6.1, 0.354, 9.762], [7.331, 5.355, 6.992], [9.563, 6.925, 15.099], [8.602, 1.874, 5.403], [4.249, 3.602, 9.826], [1.222, 7.476, 7.666], [6.362, 3.542, 5.343], [3.753, 7.246, 6.767], [2.174, 0.802, 6.557], [4.695, 6.851, 10.983], [5.979, 4.816, 6.273], [10.334, 9.829, 8.152], [5.356, 10.391, 7.442], [4.13, 4.898, 8.869], [1.809, 9.721, 6.529], [3.2, 6.363, 11.581], [3.869, 2.67, 11.119], [3.577, 0.885, 5.736], [9.13, 0.997, 10.15], [5.752, 6.05, 11.848], [8.931, 7.834, 13.919], [8.545, 7.534, 8.122], [7.437, 4.91, 19.813], [9.457, 3.476, 17.408], [2.185, 6.029, 20.11], [2.199, 6.699, 17.98], [3.497, 8.845, 16.11], [9.187, 0.777, 20.111], [9.095, 6.18, 17.957], [7.435, 7.436, 19.621], [9.256, 3.561, 14.634], [3.935, 3.445, 21.21], [3.927, 2.188, 19.626], [5.686, 7.401, 21.572], [2.185, 0.78, 20.111], [10.364, 9.703, 11.55], [5.687, 6.027, 20.104], [3.935, 8.694, 21.208], [2.188, 4.595, 21.639], [0.69, 9.066, 16.532], [1.76, 10.154, 13.934], [0.432, 7.435, 19.623], [7.309, 7.728, 17.508], [2.192, -0.264, 15.81], [3.779, 2.253, 17.508], [5.689, 4.593, 21.633], [0.434, 2.186, 19.628], [5.604, 0.742, 14.354], [5.815, -0.015, 16.142], [5.686, 0.778, 20.109], [9.186, 2.15, 21.581], [2.183, 7.402, 21.579], [5.686, 9.842, 21.636], [2.187, 9.844, 21.637], [3.935, -0.337, 19.817], [7.435, 2.185, 19.625], [4.275, 3.682, 16.209], [9.007, 5.131, 16.164], [7.73, 2.294, 17.572], [0.588, 2.339, 17.425], [4.013, 7.51, 17.461], [2.173, 3.574, 17.698], [9.108, 8.664, 17.785], [0.435, 8.691, 21.208], [7.436, 8.69, 21.206], [9.186, 9.84, 21.638], [7.375, 7.543, 13.649], [0.569, 5.545, 16.39], [5.633, 6.207, 17.937], [9.181, 10.053, 16.327], [7.118, 3.917, 16.692], [7.436, -0.339, 19.819], [2.353, 4.785, 15.819], [5.699, 5.124, 15.965], [9.185, 7.399, 21.576], [0.306, 7.334, 17.459], [3.97, 6.199, 15.9], [7.437, 3.444, 21.206], [5.74, 1.337, 17.864], [9.185, 4.593, 21.635], [5.593, 8.871, 17.655], [0.436, 3.442, 21.212], [2.075, 0.929, 17.887], [5.685, 2.153, 21.577], [7.319, 6.358, 16.061], [0.436, -0.341, 19.818], [0.438, 4.908, 19.819], [2.184, 2.152, 21.583], [9.188, 6.027, 20.106], [3.927, 7.438, 19.623], [9.33, 0.946, 18.003], [3.935, 4.912, 19.818], [7.638, 1.032, 16.078], [1.37, 3.031, 15.364], [7.391, 9.103, 15.964], [8.452, 4.952, 12.501], [7.863, 3.597, 13.556], [6.588, 4.715, 14.125], [0.044, 2.348, 14.448], [3.856, 0.897, 16.116], [0.231, 10.134, 13.177], [9.452, 9.4, 14.226], [7.007, 6.027, 12.944], [0.035, 1.062, 15.7]]}, "run_times": ["melt and quench of 2 cells with the learned potential PET-MAD, 64 runs (154 atoms): 1,910 to 7,190 s each on 4 vCPUs (AMD EPYC, Intel Xeon).", "r²SCAN relaxation, 128 runs (154 atoms): 103 to 840 s each on 16 vCPUs (AMD EPYC, Intel Xeon).", "HSE06 single point, 4 runs (154 atoms): 361 to 595 s each on 16 vCPUs (AMD EPYC)."]}